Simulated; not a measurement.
{"series": "Permittivity and gap: perovskite SrTiO₃ with 1 Ca for Sr and 1 M for Ti in 8 formula units, with its cations in a quasi-random order, stress-free", "what_changes": "M", "about": "These values are gathered from the members' own records, and the series may have further members that aren't given here. A pair of members is compared in the methods that have both. The methods disagree on it if two put it in opposite orders, each by more than any stated margin, and it's otherwise too close to tell if one is within that margin. Signs are counted likewise. A percentage is null where the mean size is within the margin. Agreement between methods doesn't show that they're right.", "quantities": [{"quantity": "1000 over the mean static permittivity", "methods_and_checks": ["DFT in VASP at 0 K, in small ordered cells, from structures that the learned potential PET-MAD proposed. Each functional has its own relaxations. A ferroelectric cell's permittivity is that of one frozen domain. So a dopant or strain that makes it more polar can lower it here, and yet raise it at room temperature, by bringing the Curie point nearer. No such permittivity has a check against measurements. Of the checks against measurements that bear on such cells, r²SCAN+rVV10 passed 2 and missed 3, as the members' records say. It missed the check of changes with doping and alloying. A doped cell is one arrangement in one shape of cell, either of which can decide the sign of a change. Undoped SrTiO₃ is slightly ferroelectric here in r²SCAN+rVV10 and PBEsol, but not in the LDA, so a change that undoes this can raise its permittivity. The real crystal isn't polar even when cold, because of its ions' quantum motion, which is left out here."], "members": [{"member": "Hf", "note": "By formal charges, its ions' shifts give a polarisation in µC/cm² of 14.6 in r²SCAN+rVV10, 17.3 in PBEsol and 11.5 in the LDA. Its own record lists a doubt.", "r²SCAN+rVV10": 8.1, "PBEsol": 9.3, "LDA": 2.9}, {"member": "Zr", "note": "By formal charges, its ions' shifts give a polarisation in µC/cm² of 16.1 in r²SCAN+rVV10, 18.5 in PBEsol and 13.4 in the LDA. Its own record lists a doubt.", "r²SCAN+rVV10": 9.2, "PBEsol": 10.1, "LDA": 5.8}], "agreement": {"margin": 0.3, "all methods": {"on_each_member's_sign": {"agree": 2, "disagree": 0}, "on_each_pair's_order": {"agree": 1, "disagree": 0}}, "PBEsol against r²SCAN+rVV10": {"on_each_member's_sign": {"agree": 2, "disagree": 0}, "on_each_pair's_order": {"agree": 1, "disagree": 0}, "mean_difference": 1.05, "mean_absolute_difference_as_percent_of_the_mean_size": 12.1, "mean_absolute_difference_in_changes_between_members_as_percent_of_their_mean_size": 27.3}, "LDA against r²SCAN+rVV10": {"on_each_member's_sign": {"agree": 2, "disagree": 0}, "on_each_pair's_order": {"agree": 1, "disagree": 0}, "mean_difference": -4.3, "mean_absolute_difference_as_percent_of_the_mean_size": 49.7, "mean_absolute_difference_in_changes_between_members_as_percent_of_their_mean_size": 163.6}}}, {"quantity": "the permittivity between fields of ±1 MV/cm along the most polarisable axis", "methods_and_checks": ["DFT in VASP at 0 K, in small ordered cells, from structures that the learned potential PET-MAD proposed. Each functional has its own relaxations. Of the checks against measurements that bear on such cells, r²SCAN+rVV10 passed none and missed 1, as the members' records say. A doped cell is one arrangement in one shape of cell, either of which can decide the sign of a change."], "members": [{"member": "Hf", "note": "The field switches it in every functional. Its own record lists a doubt.", "r²SCAN+rVV10": 192.0, "PBEsol": 203.0, "LDA": 181.0}, {"member": "Zr", "note": "The field switches it in every functional. Its own record lists a doubt.", "r²SCAN+rVV10": 196.0, "PBEsol": 206.0, "LDA": 183.0}], "agreement": {"margin": 5.5, "all methods": {"on_each_member's_sign": {"agree": 2, "disagree": 0}, "on_each_pair's_order": {"agree": 0, "disagree": 0, "too_close_to_tell": 1}}, "PBEsol against r²SCAN+rVV10": {"on_each_member's_sign": {"agree": 2, "disagree": 0}, "on_each_pair's_order": {"agree": 0, "disagree": 0, "too_close_to_tell": 1}, "mean_difference": 10.5, "mean_absolute_difference_as_percent_of_the_mean_size": 5.4, "mean_absolute_difference_in_changes_between_members_as_percent_of_their_mean_size": null}, "LDA against r²SCAN+rVV10": {"on_each_member's_sign": {"agree": 2, "disagree": 0}, "on_each_pair's_order": {"agree": 0, "disagree": 0, "too_close_to_tell": 1}, "mean_difference": -12.0, "mean_absolute_difference_as_percent_of_the_mean_size": 6.2, "mean_absolute_difference_in_changes_between_members_as_percent_of_their_mean_size": null}}}, {"quantity": "the gap, in eV", "methods_and_checks": ["DFT in VASP at 0 K, in small ordered cells, from structures that the learned potential PET-MAD proposed. Each functional has its own relaxations, but for the hybrids and any G₀W₀, which are on the r²SCAN+rVV10 structures. Of the checks against measurements that bear on such cells, HSE06 passed 1 and missed none, as the members' records say. A doped cell is one arrangement in one shape of cell, either of which can decide the sign of a change."], "members": [{"member": "Hf", "note": "Its own record lists a doubt.", "r²SCAN+rVV10": 2.6, "PBEsol": 2.26, "LDA": 2.14, "HSE06": 3.73, "dielectric-dependent hybrid": 3.76}, {"member": "Zr", "note": "Its own record lists a doubt.", "r²SCAN+rVV10": 2.62, "PBEsol": 2.27, "LDA": 2.16, "HSE06": 3.76, "dielectric-dependent hybrid": 3.79}], "agreement": {"margin": 0.02, "all methods": {"on_each_member's_sign": {"agree": 2, "disagree": 0}, "on_each_pair's_order": {"agree": 0, "disagree": 0, "too_close_to_tell": 1}}, "PBEsol against r²SCAN+rVV10": {"on_each_member's_sign": {"agree": 2, "disagree": 0}, "on_each_pair's_order": {"agree": 0, "disagree": 0, "too_close_to_tell": 1}, "mean_difference": -0.345, "mean_absolute_difference_as_percent_of_the_mean_size": 13.2, "mean_absolute_difference_in_changes_between_members_as_percent_of_their_mean_size": 50.0}, "LDA against r²SCAN+rVV10": {"on_each_member's_sign": {"agree": 2, "disagree": 0}, "on_each_pair's_order": {"agree": 0, "disagree": 0, "too_close_to_tell": 1}, "mean_difference": -0.46, "mean_absolute_difference_as_percent_of_the_mean_size": 17.6, "mean_absolute_difference_in_changes_between_members_as_percent_of_their_mean_size": 0.0}, "HSE06 against r²SCAN+rVV10": {"on_each_member's_sign": {"agree": 2, "disagree": 0}, "on_each_pair's_order": {"agree": 0, "disagree": 0, "too_close_to_tell": 1}, "mean_difference": 1.13, "mean_absolute_difference_as_percent_of_the_mean_size": 43.5, "mean_absolute_difference_in_changes_between_members_as_percent_of_their_mean_size": 50.0}, "dielectric-dependent hybrid against r²SCAN+rVV10": {"on_each_member's_sign": {"agree": 2, "disagree": 0}, "on_each_pair's_order": {"agree": 0, "disagree": 0, "too_close_to_tell": 1}, "mean_difference": 1.16, "mean_absolute_difference_as_percent_of_the_mean_size": 44.6, "mean_absolute_difference_in_changes_between_members_as_percent_of_their_mean_size": 50.0}}}]}